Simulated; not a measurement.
{"formula": "KMnP3O9", "space_group": "R3", "property": "band gap", "method": {"name": "HSE06, without phonons or spin–orbit coupling", "program": "dft"}, "notes": ["Whether the gap is direct is judged in the zone of the magnetic cell, which is twice as large as the crystal's primitive cell and folds its bands.", "Excitations within a partly filled d shell can absorb light far below this gap.", "The remaining notes are on the crystal's structure and ground state.", "r²SCAN+U can choose the wrong magnetic order, or give one to a crystal that really has none."], "structure": {"cell": {"a": 10.449, "c": 6.977}, "sites": [["K", "3a", 0, 0, 0], ["Mn", "3a", 0, 0, 0.4917], ["P", "9b", 0.103, 0.7595, 0.3611], ["O", "9b", 0.0519, 0.7036, 0.5763], ["O", "9b", 0.0763, 0.8828, 0.3122], ["O", "9b", 0.1919, 0.08, 0.6753]], "relaxed_in": "r²SCAN+U (U = 1.7 eV on Mn)", "starting_structure": "a calculated one from the Open Quantum Materials Database"}, "values": {"band_gap_eV": 5.3, "gap_type": "indirect", "least_direct_gap_eV": 5.34, "sizes_of_the_largest_moments_within_atomic_spheres_μB": {"Mn": 4.29}}, "ground_state": {"method": "r²SCAN+U", "program": "dft", "energy_above_hull_meV_per_atom": 0, "band_gap_eV": 4.34, "magnetic_order": "antiferromagnetic"}, "notes_on_the_results": {"on_the_method": {"known_error": "We have no test on such salts of divalent manganese, and in our tests on ten ionic halides without moments, to which it gave 4 to 6 eV, HSE06 was 1.1 to 2.6 eV narrower than the measured band gap."}}, "run_times": {"this_property": ["HSE06 single point with band energies (28 atoms, 3×3×3 k-mesh, bands at 4 k-points, spin-polarised): 2.7 min on 16 vCPUs (Intel Xeon)."]}}